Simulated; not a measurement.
{"formula": "SrCuAs", "space_group": "P6_3/mmc", "property": "point defect", "of": {"defect": "Sr vacancy"}, "method": {"name": "r²SCAN supercell at one k-point, searched from several starting structures in PBEsol, corrected for its size, and set against HSE06's band edges", "program": "VASP 6.6.1, with our DFT code for the band edges and the permittivity, and pydefect 0.10.1 for the correction", "known_error": "This sort of defect wasn't checked systematically, but donors' levels deeper than 0.1 eV were 0.4 eV from measured ones on average, and anion vacancies' 0.6 eV; formation energies were 0.5 eV off for Schottky and Frenkel pairs, nearly all in halides, and a like calculation of neutral oxygen vacancies was 0.8 eV off."}, "notes": ["Charges from +2 to −2 were calculated, in a supercell of 48 atoms whose images lie 11.2 Å apart. There, at one mean-value k-point, away from Γ, VASP relaxed eight defect structures with PBEsol, and then, with r²SCAN, the best at each charge that the defect held. A relaxation stops, often at its first step in the second functional, once it is predicted to gain under 4 meV more in the first or 8 meV in the second, and that gain is counted. One that runs out of steps may have up to 50 meV left. The size correction (after Kumagai and Oba) uses a static permittivity of 16.5 to 19.2 by axis.", "At a charge of 0 or above, the vacancy's holes can bond the anions around it in many ways. So further starting structures brought those anions together, or moved one towards the empty site. The most promising new structures, if any, were also relaxed in r²SCAN, and count where it finds them clearly lower. A still lower one isn't ruled out."], "caution": "Some of these results are doubtful; see the notes after them.", "values": {"host_band_gap_eV": 0.54, "stable_charges": [0, -1, -2], "transition_levels": [{"charges": "0/-1", "above_valence_band_eV": 0.01, "below_conduction_band_eV": 0.53, "kind": "shallow acceptor"}, {"charges": "-1/-2", "above_valence_band_eV": 0.04, "below_conduction_band_eV": 0.5, "kind": "shallow acceptor"}], "formation_energy_with_fermi_level_at_valence_band_top_eV": {"0": 0.86, "-1": 0.87, "-2": 0.91}, "formation_energy_with_fermi_level_in_mid_gap_eV": 0.37, "growth_for_these_energies": {"favours_the_defect": "most", "chemical_potentials_from_elements_at_0_K_eV": {"Sr": -2.62}, "in_equilibrium_with": ["solid SrCu₂As₂ (structure by analogy)"]}, "opposite_growth": {"chemical_potentials_from_elements_at_0_K_eV": {"Sr": -1.07}, "in_equilibrium_with": ["elemental Cu", "solid Sr₃As₂ (structure by analogy)"], "adds_to_formation_energy_eV": 1.55}}, "structure": {"cell": {"a": 4.248, "c": 8.566}, "sites": [["Sr", "2a", 0, 0, 0], ["Cu", "2c", "1/3", "2/3", 0.25], ["As", "2d", "1/3", "2/3", 0.75]], "relaxed_in": "r²SCAN", "starting_structure": "a calculated one from the Materials Project"}, "ground_state": {"method": "r²SCAN", "program": "our DFT code", "energy_above_hull_meV_per_atom": 0, "magnetic_order": "none"}, "notes_on_the_results": {"notes": ["Aligned by the mean electrostatic potential, HSE06's valence-band top lies 0.31 eV below r²SCAN's, and its conduction-band bottom 0.13 eV above r²SCAN's, whose gap is 0.10 eV with the supercell's settings. Unless it is said below, a deep level stays put while those edges move, so its depth changes by that edge's shift.", "The level (0/−1) is shallow: no deeper state of its hole was found by a search that began in PBEsol, and a hydrogen-like model with a calculated band mass of 0.22 free-electron masses binds it by under 0.01 eV. The level (−1/−2) is shallow: no deeper state of its hole was found by a search that began in PBEsol, and a hydrogen-like model with a calculated band mass of 0.22 free-electron masses binds it by roughly 0.035 eV.", "At a charge of −2, its 6 nearest Cu (at first 3.26 Å away) move about 0.05 Å inwards, and its 6 nearest As (at first 3.26 Å away) move about 0.05 Å outwards.", "With the Fermi level less than 0.08 eV below the conduction-band bottom its energy is below zero, so it would form until it had pushed the Fermi level back.", "With so narrow a gap in r²SCAN the bands are far from parabolic, so the band mass is rough, and so is a shallow level's depth.", "The remaining notes are on the crystal's structure and ground state.", "In r²SCAN, a gap as narrow as this crystal's is often half the real one, or less."]}, "run_times": {"this_property": ["Our DFT code, r²SCAN single point (6 atoms, 81 k-points): 6 s on 4 vCPUs (AMD EPYC).", "Our DFT code, HSE06 single point with band energies, 2 runs (6 atoms, 196 k-points): 44 s (bands at 3 k-points) and 57 s (bands at 1 k-point) on 16 vCPUs (AMD EPYC).", "Our DFT code, r²SCAN single point with band energies (6 atoms, 196 k-points, bands at 4 k-points): 8 s on 4 vCPUs (AMD EPYC).", "Our DFT code, r²SCAN DFPT Γ-point phonons, permittivity and Born charges with their ground state (6 atoms, 405 k-points, further k-points of its own for the field's response): 66 s on 16 vCPUs (AMD EPYC).", "pydefect, finite-size charge corrections, 5 runs: 2 s each on 4 vCPUs (Intel Xeon), summing to 10 s.", "Its runs, timed or not, include those on the perfect crystal, and any on an element, but not those behind its hull of competing phases."]}}